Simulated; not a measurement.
{"formula": "ZrIr", "space_group": "Pm-3m", "property": "relaxed structure and ground state", "method": {"name": "BEEF-vdW", "program": "VASP 6.6.1", "in_general": "The crystal is relaxed with density functional theory in VASP, a plane-wave PAW code, using BEEF-vdW, a nonlocal van der Waals functional that was trained on molecules, solids and surfaces, with spin. DFT starts from a learned potential's guess (PET-MAD or PET-OMat) where that lies near the starting structure, and from the starting structure too where the guess goes far. A few collinear magnetic orders are tried wherever a moment survives, and the relaxation keeps the starting symmetry unless such an order lowers it. All this is at 0 K, for perfectly ordered crystals, without zero-point energy, spin–orbit coupling or a Hubbard U. VASP gives the energies, forces and stresses, and our own optimiser moves the atoms and the cell, with the stress corrected for the finite cutoff."}, "structure": {"cell": {"a": 3.313}, "sites": [["Zr", "1a", 0, 0, 0], ["Ir", "1b", 0.5, 0.5, 0.5]], "relaxed_in": "BEEF-vdW", "starting_structure": "a calculated one from the Materials Project", "before_relaxation": {"space_group": "Pm-3m", "cell": {"a": 3.317}, "sites": [["Zr", "1a", 0, 0, 0], ["Ir", "1b", 0.5, 0.5, 0.5]]}}, "values": {"volume_Å3_per_atom": 18.18, "density_g_per_cm3": 12.94, "formation_energy_eV_per_atom": -0.801, "band_gap_eV": 0.0, "magnetic_order": "none"}, "notes_on_the_results": {"notes": ["Relaxed ZrIr: space group Pm-3m, 2 atoms in the primitive cell, 18.18 Å³ per atom, 12.94 g/cm³", "Neighbours: Zr has 8 Ir at 2.87 Å and 6 Zr at 3.31 Å. Ir has 8 Zr at 2.87 Å and 6 Ir at 3.31 Å.", "Formation energy: −0.801 eV per atom, from hcp Zr (space group P6_3/mmc) and fcc Ir (space group Fm-3m).", "Magnetism: no moments. No lower state came from starting with parallel or opposed spins. The first, coarse run had moments, which died in the relaxation.", "Band gap (BEEF-vdW): none, so it is a metal. The density of states at the Fermi level, averaged over about 0.1 eV, is 0.95 per eV per atom."]}, "run_times": {"this_calculation": ["The learned potential PET-MAD, first guess at the structure, which DFT may not use (2 atoms): 11 s on 4 vCPUs (Intel Xeon).", "VASP, BEEF-vdW single point, 7 runs (light settings): from 11 s (2 atoms, 1,024 k-points) to 66 s (4 atoms, 512 k-points, spin-polarised) on 16 vCPUs, summing to 4.0 min.", "The learned potential PET-OMat, finite-difference Hessian to precondition DFT's relaxation, 3 runs (2 atoms): 10 to 11 s each on 4 vCPUs (AMD EPYC), summing to 31 s.", "VASP, BEEF-vdW relaxation, 3 runs (2 atoms, 3 steps): from 67 s to 71 s (both of those: 1,372 k-points, spin-polarised) on 16 vCPUs (AMD EPYC), summing to 3.5 min.", "VASP, BEEF-vdW single point with band energies (2 atoms, 1,372 k-points, bands at 118 k-points): 27 s on 16 vCPUs (Intel Xeon).", "Together these used 2.2 vCPU-hours."]}}